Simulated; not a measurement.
{"formula": "V3Pt", "space_group": "Pm-3n", "property": "a calculation that gave no result", "of": {"calculation": "the phonons' Boltzmann equation", "settings": {"functional": "r2SCAN", "temperature": 300, "grain": 100}}, "method": {"name": "the phonons' Boltzmann equation, for the crystal as relaxed in r²SCAN", "program": "dft"}, "notes": ["The remaining notes are on the crystal's structure and ground state.", "r²SCAN can give a metal moments that are too large, or that the real one lacks, and can choose the wrong order."], "structure": {"cell": {"a": 4.794}, "sites": [["V", "6c", 0.25, 0, 0.5], ["Pt", "2a", 0, 0, 0]], "relaxed_in": "r²SCAN", "starting_structure": "a measured one from the Crystallography Open Database"}, "ground_state": {"method": "r²SCAN", "program": "dft", "energy_above_hull_meV_per_atom": 0, "magnetic_order": "antiferromagnetic"}, "notes_on_the_results": {"notes": ["The conductivity isn't settled, since in 2 of the first 2 pairs of displaced supercells the electrons settled with other magnetic moments than the crystal's at rest. The supercells have other k-points and another smearing than the ground state, which can change a metal's moments too."]}, "run_times": {"this_calculation": ["Drawing of randomly displaced supercells: 1 s on 4 vCPUs (Intel Xeon).", "r²SCAN single point, 2 runs (40 atoms, 25 k-points, spin-polarised): 12 to 31 min each on 32 vCPUs.", "r²SCAN single point, 2 runs (24 atoms, 60 k-points, spin-polarised): 11 to 13 min each on 16 vCPUs (AMD EPYC).", "Together these used 29 vCPU-hours."]}}